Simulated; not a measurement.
{"formula": "TiNbSnB", "space_group": "P-6m2", "property": "plasma frequency and Fermi velocity", "method": {"name": "r²SCAN", "program": "The DFT code and BoltzTraP2 26.3.1", "known_error": "In our tests on 28 metals, its plasma frequencies missed the measured ones by 13% in the median and were mostly too high, most of all in the magnets Fe and FeSn, at 1.7 and 2.6 times the measured."}, "notes": ["BoltzTraP2 interpolated the bands from 924 irreducible k-points. The sums over the Fermi surface are at 300 K, without spin–orbit coupling. The plasma frequency is Drude's, unscreened. All electrons are taken to have one mean free path λ, which isn't calculated. Correlations that make electrons heavier are left out."], "structure": {"cell": {"a": 3.259, "c": 14.018}, "sites": [["Ti", "2g", 0, 0, 0.3363], ["Nb", "2h", "1/3", "2/3", 0.1643], ["Sn", "1a", 0, 0, 0], ["Sn", "1d", "1/3", "2/3", 0.5], ["B", "2i", "2/3", "1/3", 0.2532]], "relaxed_in": "r²SCAN", "starting_structure": "a calculated one from the Open Quantum Materials Database"}, "values": {"plasma_frequency_eV": 3.5, "rms_fermi_velocity_1e5_m_per_s": 4.68, "resistivity_times_mean_free_path_1e-16_ohm_m2": 21.4, "lowest_plasma_frequency_eV": 1.89, "highest_plasma_frequency_eV": 4.08, "resistivity_times_mean_free_path_along_best_axis_1e-16_ohm_m2": 16.0, "resistivity_times_mean_free_path_along_worst_axis_1e-16_ohm_m2": 67.1}, "ground_state": {"method": "r²SCAN", "program": "dft", "energy_above_hull_meV_per_atom": 72, "magnetic_order": "none"}, "notes_on_the_results": {"notes": ["The plasma frequency is 4.08 eV in the ab plane and 1.89 along c, with a root mean square of 3.50. On their own k-mesh, these sums have 0.34 states per eV and atom at the Fermi level.", "The resistivity times λ is 16.0 × 10⁻¹⁶ Ω m² in the ab plane and 67.1 along c, with a harmonic mean of 21.4."]}, "run_times": {"this_property": ["r²SCAN single point with band energies, 2 runs (8 atoms, 432 k-points): 19 s (bands at 72 k-points) and 26 s (bands at 132 k-points) on 4 vCPUs (AMD EPYC).", "r²SCAN single point with band energies, 5 runs (8 atoms, 432 k-points): from 10 s (bands at 320 k-points) to 22 s (bands at 924 k-points) on 16 vCPUs, summing to 68 s.", "BoltzTraP2, band interpolation and Boltzmann transport, 4 runs (8 atoms, 6 bands): from 4 s (132 irreducible k-points) to 12 s (924 irreducible k-points) on 4 vCPUs (AMD EPYC), summing to 26 s.", "Together these used 23 vCPU-minutes."]}}